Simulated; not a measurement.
{"formula": "AuIn2", "space_group": "Fm-3m", "property": "the elastic constants, and the bulk, shear and Young's moduli", "method": {"name": "small strains, starting from the crystal as relaxed in vdW-DF2", "program": "VASP 6.6.1", "run_in": "vdW-DF2", "as_run": ["VASP strained the relaxed crystal, in vdW-DF2."], "in_general": "The cell is strained slightly along each independent direction, its atoms are relaxed, and the elastic constants are read from the stresses, in the ground state's own method and magnetic order. The moduli are Hill's means for a dense polycrystal at 0 K. They say how a perfect crystal gives at first, and nothing of when it yields or breaks. Our DFT code, VASP or ABINIT gives the forces and stresses, and our own scripts fit the constants to them. Outside our DFT code they also relax the atoms, and they correct VASP's stress for its cutoff."}, "notes": ["VASP strained the relaxed crystal, in vdW-DF2."], "values": {"bulk_modulus_in_GPa": 26, "shear_modulus_in_GPa": 7, "Young's_modulus_in_GPa": 20}, "structure": {"cell": {"a": 7.1}, "sites": [["Au", "4a", 0, 0, 0], ["In", "8c", 0.25, 0.25, 0.25]], "relaxed_in": "vdW-DF2", "starting_structure": "a measured one from the Crystallography Open Database"}, "notes_on_the_results": {"notes": ["Elastic constants in GPa (atoms relaxed under strains of about 2%): C₁₁ = 36.8, C₁₂ = 20.2, C₄₄ = 6.8.", "A polycrystal, by Hill's mean: bulk modulus 25.7 GPa, shear modulus 7.4 GPa, Young's modulus 20.1 GPa, Poisson's ratio 0.37."]}, "run_times": {"this_calculation": ["The learned potential PET-OMat, finite-difference Hessian to precondition DFT's relaxation, 2 runs (3 atoms): 11 to 13 s each on 4 vCPUs (Intel Xeon).", "VASP, vdW-DF2 relaxation in a fixed cell for the elastic constants, 2 runs (3 atoms, 15×15×15 k-mesh, 3 steps): 6.3 to 8.1 min each on 16 vCPUs (AMD EPYC).", "Together these used 3.9 vCPU-hours."]}}